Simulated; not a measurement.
{"material": "bilayer ZrSe₃", "family": "van der Waals bilayers", "design": {"layer": "ZrSe3"}, "joint": "bilayer ZrSe₃", "method": "Two layers in vacuum, at 0 K, with their atoms and lattice relaxed in r²SCAN+rVV10 (PAW, 500 eV, and 700 eV for the lattice). They are also pressed up to 1.2 Å closer and relaxed again, and the lower minimum is kept. Stiffnesses are those between the layers' centres of mass, with each plane of atoms free to move as a whole, and that for shear is the mean of two directions. The parted layers keep the joint's lattice. Where a crystal has two unlike gaps that alternate, only one is calculated. Band gaps are found on a k-mesh, where any spin–orbit shift is r²SCAN's, and any shift to HSE06 is interpolated from a mesh that may be coarser. Energies and forces have no spin–orbit coupling or dipole correction. No other stacking, magnetic order or charge-density wave is sought.", "check_against_measurements": {"summary": "Against the shear modes of few-layer graphene, hBN and 18 stacks of chalcogenides, measured by Raman scattering or pump and probe, the mean shear stiffness was 38% off in a change between two of them, and it met the check's bar only without Bi₂Te₃ (Zhao et al., 2014), which had been set aside beforehand. It was too low in every case, and by 26 to 62% in the tellurides, among them MnBi₂Te₄ (Bartram et al., 2022), the only magnet or ternary, and one crystal's softer direction was threefold off (Froehlicher et al., 2017). Against breathing modes the normal stiffness was too low in 17 of 20 crystals, and most of its error is from Bi₂Te₃ and MnBi₂Te₄, whose measurements others contradict. The gap was 0.15 Å wider on average than 26 bulk crystals' (Crystallography Open Database), or 0.08 Å without the four whose outermost atoms are pnictogens. The work of separation missed its bar, and at 0.19 J/m² off in a change did no better than predicting none.", "properties": {"shear stiffness": {"bar": "met", "least_change_taken_as_resolved": "40%"}, "normal stiffness": {"bar": "missed, with an error in a change of 76% on all 20 crystals, against a bar of 28%, and 104% for predicting no change", "least_change_taken_as_resolved": "80%"}, "gap between the layers": {"bar": "missed, with an error in a change of 0.33 Å, against a bar of 0.15, and 0.64 for predicting no change", "least_change_taken_as_resolved": "0.35 Å"}}, "failed": {"work of separation": "an error in a change of 0.19 J/m², against a bar of 0.10 and 0.19 for predicting no change"}}, "start": "The layers began as they lie in a measured crystal (the Crystallography Open Database's entry 1538873; Naturwissenschaften 45, 416, 1958). Their gap began at 3.17 Å. Once relaxed, they were pressed 1.2 Å closer and relaxed again, which led to the same energy, within 0.002 J/m².", "spins": "The calculation has no spin polarisation.", "k_mesh": [14, 10], "values": {"normal_stiffness_GPa_per_nm": 57.4, "breathing_mode_per_cm": 24.6, "breathing_mode_share_of_rigid_motion": 0.99, "shear_stiffness_GPa_per_nm": 15.3, "shear_modes_per_cm": [10.4, 14.7], "gap_between_outermost_nuclei_angstrom": 3.162, "nearest_atoms": "Se–Se", "nearest_distance_angstrom": 3.88, "work_of_separation_J_per_m2": 0.325, "rigid_pull_angstrom_and_J_per_m2": [[-0.3615, 0.0618], [-0.1815, 0.0129], [-0.0015, 0.0], [0.1785, 0.0087], [0.3585, 0.0293], [0.5385, 0.0556], [0.7185, 0.0834], [0.8985, 0.1105], [1.0785, 0.1355]], "one_layer_as_it_lies_in_the_joint": {"method": "HSE06 plus r²SCAN's spin–orbit shift", "band_gap_eV": 1.21}, "bilayer": {"method": "HSE06 plus r²SCAN's spin–orbit shift", "band_gap_eV": 1.06}}, "structure_before_relaxing": {"lattice_angstrom": [[3.77, 0.0, 0.0], [0.0, 5.41, 0.0], [0.0, 0.0, 30.24]], "symbols": ["Zr", "Se", "Se", "Se", "Zr", "Se", "Se", "Se", "Zr", "Se", "Se", "Se", "Zr", "Se", "Se", "Se"], "positions_angstrom": [[2.828, 0.74, 8.964], [0.942, 1.891, 7.334], [2.828, 3.43, 9.939], [0.942, 4.951, 7.39], [0.942, 3.436, 11.906], [0.942, 0.746, 10.932], [2.828, 2.286, 13.537], [2.828, 4.636, 13.48], [2.828, 4.917, 18.334], [0.942, 0.657, 16.703], [2.828, 2.197, 19.308], [0.942, 3.717, 16.76], [0.942, 2.203, 21.276], [0.942, 4.923, 20.301], [2.828, 1.052, 22.906], [2.828, 3.402, 22.85]], "layer": [0, 0, 0, 0, 0, 0, 0, 0, 1, 1, 1, 1, 1, 1, 1, 1]}, "structure": {"lattice_angstrom": [[3.7619, 0.0, 0.0], [0.0, 5.4435, 0.0], [0.0, 0.0, 30.24]], "symbols": ["Zr", "Se", "Se", "Se", "Zr", "Se", "Se", "Se", "Zr", "Se", "Se", "Se", "Zr", "Se", "Se", "Se"], "positions_angstrom": [[2.821, 0.744, 8.938], [0.94, 1.916, 7.304], [2.821, 3.464, 9.899], [0.94, 5.011, 7.31], [0.94, 3.465, 11.883], [0.94, 0.745, 10.922], [2.821, 2.311, 13.54], [2.821, 4.659, 13.486], [2.821, 4.94, 18.358], [0.94, 0.65, 16.702], [2.821, 2.216, 19.32], [0.94, 3.746, 16.755], [0.94, 2.217, 21.304], [0.94, 4.94, 20.342], [2.821, 1.046, 22.938], [2.821, 3.394, 22.932]], "layer": [0, 0, 0, 0, 0, 0, 0, 0, 1, 1, 1, 1, 1, 1, 1, 1]}, "run_times": ["r²SCAN+rVV10 relaxation of the lattice in the DFT code, 2 runs (16 atoms): 351 to 577 s each on 16 vCPUs (Intel Xeon).", "r²SCAN+rVV10 relaxation, 3 runs (8 to 16 atoms): 19 to 157 s each on 16 vCPUs (AMD EPYC, Intel Xeon).", "r²SCAN+rVV10 single points, 9 runs (16 atoms): 120 to 569 s each on 16 vCPUs (AMD EPYC, Intel Xeon).", "r²SCAN+rVV10 band edges, 4 runs (8 to 16 atoms): 13 to 39 s each on 16 vCPUs (Intel Xeon).", "r²SCAN spin–orbit band edges (8 atoms): 149 s on 16 vCPUs (Intel Xeon).", "HSE06 band edges, 2 runs (8 to 16 atoms): 88 to 474 s each on 16 vCPUs (AMD EPYC, Intel Xeon).", "r²SCAN spin–orbit band edges (16 atoms): 181 s on 60 vCPUs (AMD EPYC)."]}